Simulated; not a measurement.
{"formula": "HfPd4Pt3", "space_group": "Immm", "property": "electric field gradients and quadrupole couplings", "method": {"name": "r²SCAN", "program": "our DFT code", "known_error": "These runs use's own PAW data, which differ from the ground state's."}, "notes": ["The gradients are for atoms at rest. Vzz is the tensor's principal value of largest size. A coupling is the size of eQVzz/h, for the isotope's tabulated quadrupole moment Q (Stone, IAEA, INDC(NDS)-0833, 2021). A site's number counts its element's sites in the structure's order.", "Spin–orbit coupling is left out, which can move the gradients at and beside Hf and Pt. In our tests it moved some heavy elements' by next to nothing, and Bi's in Bi₂Se₃ by over half."], "caution": "Some of these results are doubtful; see the notes after them.", "structure": {"cell": {"a": 3.938, "b": 4.015, "c": 15.731}, "sites": [["Hf", "2a", 0, 0, 0], ["Pd", "4i", 0, 0, 0.2528], ["Pd", "4j", 0.5, 0, 0.125], ["Pt", "2c", 0.5, 0.5, 0], ["Pt", "4j", 0.5, 0, 0.3767]], "relaxed_in": "r²SCAN", "starting_structure": "a guess, made by putting other elements into another crystal's structure, and relaxing or resizing it with learned potentials"}, "values": {"sites": {"Hf": {"Vzz_1e21_V_per_m2": 5.83, "asymmetry": 0.47, "isotope": "177Hf", "quadrupole_coupling_size_MHz": 475, "highest_NQR_line_MHz": 99.6}, "Pd1": {"Vzz_1e21_V_per_m2": 0.87, "asymmetry": 0.99, "isotope": "105Pd", "quadrupole_coupling_size_MHz": 13.9, "highest_NQR_line_MHz": 3.69}, "Pd2": {"Vzz_1e21_V_per_m2": -3.88, "asymmetry": 0.11, "isotope": "105Pd", "quadrupole_coupling_size_MHz": 61.9, "highest_NQR_line_MHz": 18.5}, "Pt1": {"Vzz_1e21_V_per_m2": -11.1, "asymmetry": 0.09, "Vzz_axis": "along c"}, "Pt2": {"Vzz_1e21_V_per_m2": -4.61, "asymmetry": 0.65, "Vzz_axis": "along a"}}}, "ground_state": {"method": "r²SCAN", "program": "our DFT code", "energy_above_hull_meV_per_atom": 0, "magnetic_order": "none"}, "notes_on_the_results": {"notes": ["By Löwdin's projections in our DFT code, Pt1's d orbitals hold 8.95 electrons, and dxy + dx²−y² − (dxz + dyz)/2 − dz² is +0.02, with z along the axis of Vzz; Pt2's d orbitals hold 8.99 electrons, and dxy + dx²−y² − (dxz + dyz)/2 − dz² is +0.03, with z along the axis of Vzz. These counts move charge from anions to cations, so they compare only between sites with like neighbours, and to about 0.03 electron. A positive imbalance makes Vzz more positive, but uneven p orbitals, which aren't counted, often outweigh it.", "The gradient at Pd1, Pd2, Pt1 and Pt2 is what is left of large parts that cancel. In our repeats of gradients over 0.3 × 10²¹ V/m² that passed our other checks, our DFT code's and VASP's sizes differed by over a quarter at 3 of 36 sites of Pd.", "At Hf, Pd1 and Pd2, a coarser mesh of k-points may change the gradient by up to a quarter, or by 0.04 × 10²¹ V/m² where it is small.", "We haven't compared a gradient at Pt1 and Pt2 with measurement, so the known error doesn't cover it.", "Where the asymmetry is near 1, Vzz's sign and axis say little."]}, "run_times": {"this_property": ["Our DFT code, r²SCAN single point with electric field gradients (8 atoms, 3,087 k-points): 3.9 min on 4 vCPUs (Intel Xeon).", "Our DFT code, r²SCAN single point with electric field gradients on a coarser k-mesh as a check (8 atoms, 1,600 k-points): 53 s on 4 vCPUs (Intel Xeon).", "Our DFT code, r²SCAN single point (8 atoms, 800 k-points): 38 s on 4 vCPUs (AMD EPYC).", "Together these used 22 vCPU-minutes."]}}